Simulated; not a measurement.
{"formula": "AgO", "space_group": "I4_1/a", "property": "dielectric response", "method": {"name": "r²SCAN perturbation theory, at 0 K", "program": "dft"}, "notes": ["The indices and the reflectance, at normal incidence, hold well below the gap and above the vibrations, and the polarisability is by Clausius and Mossotti's relation. A single permittivity is a mean over directions, and the single index and the reflectance follow from the mean electronic permittivity. The principal indices are listed lowest first, and the birefringence is their spread.", "Tensors have x along a and y in the plane of a and b, and a Born tensor is that of the atom at its site's listed position, with a row for each direction of the field. An element's sites are numbered in the structure's order.", "The listed frequencies are harmonic, at Γ and transverse, with each degenerate set given once. Stability away from Γ wasn't calculated."], "caution": "Some of these results are doubtful; see the notes after them.", "structure": {"origin_choice": 2, "cell": {"a": 6.829, "c": 9.225}, "sites": [["Ag", "8c", 0, 0, 0], ["Ag", "8d", 0, 0, 0.5], ["O", "16f", 0.0836, 0.009, 0.2112]], "relaxed_in": "r²SCAN", "starting_structure": "a measured one from the Crystallography Open Database"}, "values": {"static_permittivity": 21.7, "electronic_permittivity": 17.7, "ionic_permittivity": 3.97, "refractive_index": 4.21, "principal_refractive_indices": [3.692, 3.692, 5.086], "birefringence": 1.394, "reflectance_below_the_gap": 0.379, "electronic_polarisability_Å3_per_formula_unit": 5.44, "static_permittivity_tensor": [[16.1, 0, 0], [0, 16.1, 0], [0, 0, 32.8]], "electronic_permittivity_tensor": [[13.6, 0, 0], [0, 13.6, 0], [0, 0, 25.9]], "born_charges_e": [{"site": "Ag1", "mean": 2.27, "tensor": [[2.57, -0.99, 0.63], [-0.65, 1.71, 0.73], [-1.11, 1.28, 2.51]]}, {"site": "Ag2", "mean": 1.15, "tensor": [[1.43, 0.35, -0.33], [0.16, 0.7, -0.38], [0.3, -0.12, 1.32]]}, {"site": "O", "mean": -1.71, "tensor": [[-1.45, -0.7, -0.84], [-0.78, -1.76, -0.51], [-0.43, -1.0, -1.92]]}], "infrared_active_frequencies_cm-1": [44, 51, 69, 75, 85, 117, 134, 152, 212, 221, 372, 383, 517, 527, 542, 552], "permittivity_that_each_adds": [0.85, 0.09, 0.06, 0.05, 0.51, 0.15, 0.07, 0.12, 0.08, 0.09, 0.15, 0.11, 0.44, 0.07, 0.58, 0.56], "other_optical_frequencies_cm-1": [60, 70, 97, 127, 159, 226, 245, 258, 276, 387, 392, 398, 418, 469, 474, 481, 505, 550], "highest_polar_longitudinal_frequency_cm-1": 571}, "ground_state": {"method": "r²SCAN", "program": "dft", "energy_above_hull_meV_per_atom": 0, "magnetic_order": "none"}, "notes_on_the_results": {"notes": ["The k-mesh may be coarse for the vibrations. It wasn't refined further, since a small error in their forces would change the static permittivity by under 4%.", "The least direct gap is only 0.47 eV in r²SCAN, whose gaps are usually too narrow, so the electronic permittivity and the figures that grow with it may be too large. In our tests r²SCAN's ε∞ was 7% above measurement in GaAs, but 29% in Cu₂O, whose band edge has d states.", "Of the 3.97 that the ions add to the mean permittivity, 0.85 comes from the vibration at 44 cm⁻¹ (kinetic energy 95% Ag), 0.58 from that at 542 cm⁻¹ (83% O and 17% Ag) and 0.56 from that at 552 cm⁻¹ (82% O and 18% Ag). The polar vibrations' mean frequency, weighted by what each adds and taken over inverse squares, is 82 cm⁻¹.", "The lowest optical vibration's kinetic energy is 95% Ag, and the highest one's 82% O and 18% Ag.", "With so narrow a gap the electronic permittivity can be far off.", "The structure's symmetry forbids piezoelectricity.", "The remaining notes are on the crystal's structure and ground state.", "In r²SCAN, a gap as narrow as this crystal's is often half the real one, or less."], "on_the_method": {"known_error": "In our tests against measurements, in r²SCAN, electronic permittivities over 5, in transition metals' compounds, were typically 16% too high (12 crystals), and static ones from 20 to 40 were 16% off (20, mostly measured at room temperature)."}}, "run_times": {"this_property": ["r²SCAN DFPT Γ-point phonons, permittivity and Born charges with their ground state (16 atoms, 192 k-points, further k-points of its own for the field's response): 2.1 min on 16 vCPUs (AMD EPYC)."]}}